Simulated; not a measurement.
{"formula": "MgVO3", "space_group": "Cmcm", "property": "spontaneous polarisation and its reversal", "method": {"name": "the symmetry of the structure as r²SCAN+U (U = 1 eV on V) relaxed it, within 0.03 Å", "program": "dft", "known_error": "A shallow polar well can be lost in this method, as that of SbSI, a real ferroelectric, was in our tests."}, "notes": ["The remaining notes are on the crystal's structure and ground state.", "r²SCAN+U can choose the wrong magnetic order, or give one to a crystal that really has none.", "A U can give moments to a compound with one d electron that really has none, as it does the metal SrVO₃, and VO₂, whose ions really pair."], "caution": "The crystal's structure or ground state is in some doubt; see the notes after the results.", "structure": {"cell": {"a": 5.258, "b": 10.104, "c": 5.229}, "sites": [["Mg", "4c", 0, 0.0743, 0.25], ["V", "4c", 0, 0.4294, 0.25], ["O", "4c", 0, 0.2663, 0.25], ["O", "8e", 0.2623, 0, 0]], "relaxed_in": "r²SCAN+U (U = 1 eV on V)", "starting_structure": "a measured one from the Crystallography Open Database"}, "values": {"spontaneous_polarisation_μC_per_cm2": 0}, "ground_state": {"method": "r²SCAN+U", "program": "dft", "energy_above_hull_meV_per_atom": 0, "magnetic_order": "antiferromagnetic", "kind_of_order_is_decided_in_this_method": false}, "notes_on_the_results": {"notes": ["The polar starting structure relaxes into one that isn't polar, and so has nothing to reverse.", "The remaining notes are on the crystal's structure and ground state.", "The crystal's relaxation began in space group Cmc2_1 with 10 atoms in the primitive cell, and ended within 0.03 Å of the higher symmetry of space group Cmcm.", "The magnetic order is undecided, since the lowest states are too close to rank with confidence.", "The gap depends on the order: in r²SCAN+U and on the same k-points, another state, with a net moment of 1.0 μB per formula unit, has a gap that is 0.14 eV narrower."]}}